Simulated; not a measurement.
{"formula": "AlP", "space_group": "F-43m", "property": "the elastic constants, and the bulk, shear and Young's moduli", "method": {"name": "small strains, starting from the crystal as relaxed in r²SCAN+rVV10", "program": "our DFT code", "run_in": "r²SCAN+rVV10", "as_run": ["Our DFT code strained the relaxed crystal, in r²SCAN+rVV10."], "in_general": "The cell is strained slightly along each independent direction, its atoms are relaxed, and the elastic constants are read from the stresses, in the ground state's own method and magnetic order. The moduli are Hill's means for a dense polycrystal at 0 K. They say how a perfect crystal gives at first, and nothing of when it yields or breaks. Our DFT code, VASP or ABINIT gives the forces and stresses, and our own scripts fit the constants to them. Outside our DFT code they also relax the atoms, and they correct VASP's stress for its cutoff."}, "notes": ["Our DFT code strained the relaxed crystal, in r²SCAN+rVV10."], "structure": {"cell": {"a": 5.47}, "sites": [["Al", "4a", 0, 0, 0], ["P", "4c", 0.25, 0.25, 0.25]], "relaxed_in": "r²SCAN+rVV10", "starting_structure": "a measured one from the Crystallography Open Database"}, "values": {"bulk_modulus_in_GPa": 92, "shear_modulus_in_GPa": 51, "Young's_modulus_in_GPa": 129}, "notes_on_the_results": {"notes": ["Elastic constants in GPa (atoms relaxed under strains of about 1%): C₁₁ = 138, C₁₂ = 68.8, C₄₄ = 66.5.", "A polycrystal, by Hill's mean: bulk modulus 91.8 GPa, shear modulus 51.1 GPa, Young's modulus 129 GPa, Poisson's ratio 0.27."]}, "run_times": {"this_calculation": ["Our DFT code, r²SCAN+rVV10 relaxation in a fixed cell for the elastic constants, 2 runs (2 atoms, 432 k-points, 3 steps): 7 to 9 s each on 4 vCPUs (Intel Xeon)."]}}